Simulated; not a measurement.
{"formula": "LuOI", "space_group": "P4/nmm", "property": "Bader charges", "method": {"name": "r²SCAN+rVV10, with Bader's analysis of the density", "program": "our DFT code", "known_error": "In our tests on over 100 crystals, our DFT code's and VASP's mean charges of an element differed by 0.01 e in the median, and by about 0.3 e at most, in perchlorates, where our DFT code's match a calculation with all the electrons."}, "notes": ["A Bader charge is not an oxidation state: in a salt it's usually smaller, and in an alloy it also counts how the atoms share the space.", "Our own script averages the atoms' charges, and gives any maximum of the density on a bond between two like atoms of a non-metal or metalloid to those atoms.", "The values leave out spin–orbit coupling.", "The remaining notes are on the crystal's structure and ground state.", "The gap in r²SCAN+rVV10 is typically 20 to 30% too narrow, by our tests.", "With spin–orbit coupling a gap in r²SCAN+rVV10 is usually too narrow, so it needn't be nearer the real one than the gap without."], "values": {"mean_charges_e": {"Lu": 2.13, "O": -1.42, "I": -0.71}, "mean_basin_volumes_Å3": {"Lu": 13.2, "O": 12.2, "I": 42.3}}, "structure": {"origin_choice": 2, "cell": {"a": 3.842, "c": 9.159}, "sites": [["Lu", "2c", 0.25, 0.25, 0.116], ["O", "2a", 0.75, 0.25, 0], ["I", "2c", 0.25, 0.25, 0.6788]], "relaxed_in": "r²SCAN+rVV10", "starting_structure": "a measured one from the Crystallography Open Database"}, "ground_state": {"method": "r²SCAN+rVV10", "program": "our DFT code", "energy_above_hull_meV_per_atom": 0, "magnetic_order": "none"}, "run_times": {"this_property": ["Our DFT code, r²SCAN+rVV10 single point with Bader charges (6 atoms, 294 k-points): 11 s on 4 vCPUs (AMD EPYC)."]}}